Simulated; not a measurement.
{"formula": "V3S4", "space_group": "P6_3/m", "property": "altermagnetism and spin splitting", "method": {"name": "r²SCAN", "program": "dft", "known_error": "Its classing of a given order agreed with a second analysis for all 137 antiferromagnets in our tests, so it is as sure as the calculated order and structure."}, "notes": ["These values belong to the calculated collinear order, which may well not be the real one, and another order would have others.", "The remaining notes are on the crystal's structure and ground state.", "A real form can lie above another if it is made at high pressure or temperature. DFT can also misrank two forms, as r²SCAN puts rutile above anatase, and hcp Co above bcc.", "r²SCAN can give a metal moments that are too large, or that the real one lacks, and can choose the wrong order.", "r²SCAN's large moments on V made several metals' volumes over 5% too large in our tests."], "caution": "The crystal's structure or ground state is in some doubt; see the notes after the results.", "structure": {"cell": {"a": 9.297, "c": 3.442}, "sites": [["V", "6h", 0.4857, 0.1306, 0.25], ["S", "2c", "1/3", "2/3", 0.25], ["S", "6h", 0.3551, 0.3091, 0.25]], "relaxed_in": "r²SCAN", "starting_structure": "a measured one from the Crystallography Open Database"}, "values": {"is_altermagnet": false, "largest_spin_moment_within_a_sphere_μB": 1.71}, "ground_state": {"method": "r²SCAN", "program": "dft", "energy_above_hull_meV_per_atom": 47, "magnetic_order": "antiferromagnetic"}, "notes_on_the_results": {"notes": ["In the calculated order, spins are opposed in 7/12 of the V–V pairs at 3.10 Å and in all at 3.44 Å. The real crystal's pattern can be another.", "It isn't an altermagnet, since a translation takes one spin's atoms to the other's, which makes the two spins' bands the same at every k-point. None of the orders that were searched is one.", "The remaining notes are on the crystal's structure and ground state.", "Its volume ends 8% larger than in the measured structure from which it began, which is beyond the usual error.", "The crystal lies 47 meV per atom above another structure of this formula, a measured one (COD 1537894) in space group C2/m.", "A non-collinear magnetic order, of which none was calculated, is likely to be lower.", "In its magnetic order, a distortion strains the crystal by up to 0.8% and shifts atoms by up to 0.04 Å, which is averaged out in the structure that is given.", "The ground state's bands, in r²SCAN, touch or overlap only slightly, and that functional can close a real gap."]}}